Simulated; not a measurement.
{"formula": "BiCuO2", "space_group": "P2_1/m", "property": "point defect", "of": {"defect": "Bi on Cu's site"}, "method": {"name": "HSE06 supercell at one k-point, with the atoms held where r²SCAN+rVV10 left them after a search in PBEsol, and corrected for its size", "program": "VASP 6.6.1, with our DFT code for the band gap and the permittivities, and pydefect 0.10.1 for the correction"}, "notes": ["Charges from +4 to +2 were calculated, in a supercell of 64 atoms whose images lie 9.7 Å apart. There, at one mean-value k-point, away from Γ, VASP relaxed nine defect structures with PBEsol, and then, with r²SCAN+rVV10, the best at each charge that the defect held. A relaxation stops, often at its first step in the second functional, once it is predicted to gain under 4 meV more in the first or 8 meV in the second, and that gain is counted. One that runs out of steps may have up to 50 meV left. The size correction (after Kumagai and Oba) uses a static permittivity of 7 to 37 by axis.", "Only the nearest neighbours are listed, so longer bonds may be left out.", "A shallow level's depth isn't the hybrid's own, since the model takes its mass and permittivity from the study in r²SCAN.", "The remaining notes are on the crystal's structure and ground state.", "r²SCAN binds monovalent Cu in oxides too weakly against divalent Cu and the metal, by about 0.1 eV for each Cu atom in our test against measurement. So it makes Cu₂O unstable against CuO and Cu, though the real one is stable.", "r²SCAN+rVV10 puts Cu's and Ag's filled d levels too high, so such a compound's gap is typically 0.8 to 1.5 eV too narrow, and can close."], "caution": "Some of these results are doubtful; see the notes after them.", "values": {"host_band_gap_eV": 1.83, "stable_charges": [2, 1, 0], "further_charges_may_be_stable": true, "transition_levels": [{"charges": "+2/+1", "above_valence_band_eV": 1.78, "below_conduction_band_eV": 0.05, "kind": "shallow donor"}, {"charges": "+1/0", "above_valence_band_eV": 1.82, "below_conduction_band_eV": 0.01, "kind": "shallow donor"}]}, "structure": {"cell": {"a": 6.019, "b": 3.559, "c": 6.624, "beta": 117.71}, "sites": [["Bi", "2e", 0.0864, 0.25, 0.2723], ["Cu", "2e", 0.4667, 0.25, 0.8393], ["O", "2e", 0.1248, 0.25, 0.6964], ["O", "2e", 0.7994, 0.25, 0.9205]], "relaxed_in": "r²SCAN+rVV10", "starting_structure": "a calculated one from the Materials Project"}, "ground_state": {"method": "r²SCAN+rVV10", "program": "our DFT code", "energy_above_hull_meV_per_atom": 63, "magnetic_order": "none"}, "notes_on_the_results": {"notes": ["VASP then ran HSE06 on one of the defect's structures and on the perfect cell, with the atoms held. Those are the states that were stable in r²SCAN or might become so, and the hybrid hasn't tested any other charge. The valence-band top is the perfect cell's highest level, moved by r²SCAN's step from its k-point to the true top, and the gap of 1.8 eV is HSE06's by our DFT code. These values leave out spin–orbit coupling, which narrows the ground state's gap by 0.07 eV.", "As the Fermi level rises through the gap, the defect's charge goes from +2 to +1, then 0. (+2/+1) is shallow: no supercell had that charge, and a hydrogen-like model with a calculated band mass of 0.42 free-electron masses binds it by roughly 0.054 eV. (+1/0) is shallow: no supercell had that charge, and a hydrogen-like model with a calculated band mass of 0.42 free-electron masses binds it by roughly 0.013 eV. No negative state was found to be stable in the gap.", "Counting from the valence-band top, the study from r²SCAN+rVV10's energies, in the same gap, has (+2/+1) shallow, about 0.054 eV from the conduction-band bottom by a hydrogen-like model; (+1/0) shallow, about 0.013 eV from the conduction-band bottom by a hydrogen-like model.", "At a charge of +2, it has 3 O at 2.11 to 2.57 Å, where Cu had 2 O at 1.82 Å, and lies 1.2 Å off the site, and 2 Cu atoms have moved 0.7 Å away from the defect's site.", "No run was made at a charge of +1 and 0, so a deeper state there isn't ruled out. No run was made at a negative charge, since the search stops where PBEsol shows no level of the defect's own for more electrons, so such a state isn't ruled out.", "The remaining notes are on the crystal's structure and ground state.", "Learned potentials relaxed some other structures of this formula and put them higher, and DFT didn't calculate them, so one may still be lower."], "on_the_method": {"known_error": "This sort of defect wasn't checked systematically, but donors' levels deeper than 0.1 eV were 0.3 eV from measured ones on average, and anion vacancies' 0.5 eV."}}, "run_times": {"this_property": ["Our DFT code, r²SCAN single point, 2 runs (8 atoms): 7 s (80 k-points) and 12 s (288 k-points) on 4 vCPUs (AMD EPYC).", "Our DFT code, r²SCAN single point with band energies, 3 runs (8 atoms, 80 k-points): from 9 s (bands at 42 k-points) to 17 s (bands at 153 k-points) on 4 vCPUs (AMD EPYC), summing to 35 s.", "Our DFT code, HSE06 single point with band energies (8 atoms, 128 k-points, bands at 2 k-points): 60 s on 16 vCPUs (AMD EPYC).", "Our DFT code, r²SCAN single point with band energies (8 atoms, 150 k-points, bands at 4 k-points): 9 s on 4 vCPUs (AMD EPYC).", "Our DFT code, r²SCAN DFPT Γ-point phonons, permittivity and Born charges with their ground state (8 atoms, 180 k-points, further k-points of its own for the field's response): 44 s on 16 vCPUs (AMD EPYC).", "pydefect, finite-size charge corrections, 11 runs: 2 to 3 s each on 4 vCPUs, summing to 24 s.", "Its runs, timed or not, include those on the perfect crystal, and the semilocal search for the defect's structures."]}}